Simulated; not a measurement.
{"formula": "BaSmCuS3", "space_group": "Cmcm", "property": "dielectric response", "method": {"name": "r²SCAN perturbation theory, at 0 K", "program": "our DFT code", "known_error": "In our tests against measurements, in r²SCAN, electronic permittivities over 5, in transition metals' compounds, were typically 16% too high (12 crystals), and static ones under 20 in those compounds were 13% off (10, mostly measured at room temperature), but no tested crystal had 4f in the core without being an oxide."}, "notes": ["In our tests on crystals that have gaps under 1.5 eV and no Pb or Bi, the electronic permittivity was up to 40% off.", "Our six compounds of Cu had electronic permittivities 15 to 38% too high.", "The indices and the reflectance, at normal incidence, hold well below the gap and above the vibrations, and the polarisability is by Clausius and Mossotti's relation. A single permittivity is a mean over directions, and the single index and the reflectance follow from the mean electronic permittivity. The principal indices are listed lowest first, and the birefringence is their spread.", "Tensors have x along a and y in the plane of a and b, and a Born tensor is that of the atom at its site's listed position, with a row for each direction of the field. An element's sites are numbered in the structure's order.", "The listed frequencies are harmonic, at Γ and transverse, with each degenerate set given once. Stability away from Γ wasn't calculated.", "The remaining notes are on the crystal's structure and ground state.", "Sm is calculated as trivalent, with its 4f electrons held in the core, so their moment and levels are left out. Its PAW file is pslibrary's, regenerated with an added f projector that was set by agreement with VASP.", "Sm's empty 4f level may really lie below the conduction band, and narrow the gap.", "r²SCAN puts Cu's and Ag's filled d levels too high, so such a compound's gap is typically 0.6 to 1.1 eV too narrow, and can close."], "caution": "Some of these results are doubtful; see the notes after them.", "values": {"static_permittivity": 14.7, "electronic_permittivity": 6.11, "ionic_permittivity": 8.56, "refractive_index": 2.47, "principal_refractive_indices": [2.348, 2.527, 2.534], "birefringence": 0.186, "reflectance_below_the_gap": 0.18, "electronic_polarisability_Å3_per_formula_unit": 21.6, "static_permittivity_tensor": [[15.0, 0, 0], [0, 12.2, 0], [0, 0, 16.8]], "electronic_permittivity_tensor": [[6.42, 0, 0], [0, 5.51, 0], [0, 0, 6.38]], "born_charges_e": [{"site": "Ba", "mean": 2.92, "tensor": [[2.66, 0, 0], [0, 3.62, 0], [0, 0, 2.46]]}, {"site": "Sm", "mean": 3.93, "tensor": [[4.53, 0, 0], [0, 2.4, 0.27], [0, 0.5, 4.86]]}, {"site": "Cu", "mean": 0.33, "tensor": [[0.45, 0, 0], [0, 0.33, 0], [0, 0, 0.21]]}, {"site": "S1", "mean": -2.38, "tensor": [[-2.08, 0, 0], [0, -1.9, 0], [0, 0, -3.14]]}, {"site": "S2", "mean": -2.4, "tensor": [[-2.78, 0, 0], [0, -2.23, 0.3], [0, 0.47, -2.2]]}], "infrared_active_frequencies_cm-1": [55, 76, 85, 96, 101, 113, 118, 137, 181, 198, 213, 223, 232, 255, 265, 279], "permittivity_that_each_adds": [0.72, 0.08, 0.0, 0.46, 0.39, 0.58, 0.88, 0.0, 2.73, 1.27, 0.04, 0.89, 0.17, 0.05, 0.02, 0.28], "other_optical_frequencies_cm-1": [64, 66, 67, 70, 81, 109, 109, 188, 196, 215, 217, 225, 227, 256, 261, 284, 320], "highest_polar_longitudinal_frequency_cm-1": 317}, "structure": {"cell": {"a": 4.057, "b": 13.561, "c": 10.436}, "sites": [["Ba", "4c", 0, 0.2557, 0.25], ["Sm", "4a", 0, 0, 0], ["Cu", "4c", 0, 0.5317, 0.25], ["S", "4c", 0, 0.9331, 0.25], ["S", "8f", 0, 0.367, 0.5693]], "relaxed_in": "r²SCAN", "starting_structure": "a calculated one from the Open Quantum Materials Database"}, "ground_state": {"method": "r²SCAN", "program": "our DFT code", "energy_above_hull_meV_per_atom": 0, "magnetic_order_without_4f_moments": "none"}, "notes_on_the_results": {"notes": ["The k-mesh may be coarse for the vibrations. It wasn't refined further, since a small error in their forces would change the static permittivity by under 4%.", "Of the 8.56 that the ions add to the mean permittivity, 2.73 comes from the vibration at 181 cm⁻¹ (kinetic energy 78% S and 14% Sm), 1.27 from that at 198 cm⁻¹ (74% S, 14% Sm and 11% Cu) and 0.89 from that at 223 cm⁻¹ (70% S, 19% Sm and 12% Cu). The lowest vibration that adds 0.1 or more is at 55 cm⁻¹ (45% Ba, 37% Sm and 13% S), and adds 0.72. The polar vibrations' mean frequency, weighted by what each adds and taken over inverse squares, is 120 cm⁻¹.", "The lowest optical vibration's kinetic energy is 45% Ba, 37% Sm and 13% S, and the highest one's 100% S.", "The structure's symmetry forbids piezoelectricity.", "The remaining notes are on the crystal's structure and ground state.", "Learned potentials relaxed some other structures of this formula and put them higher, and DFT didn't calculate them, so one may still be lower."]}, "run_times": {"this_property": ["Our DFT code, r²SCAN DFPT Γ-point phonons, permittivity and Born charges with their ground state (12 atoms, 81 k-points, 160-point k-mesh for the field's response in a reduced basis, 336-point k-mesh for the sum of the electric susceptibility): 7.0 min on 16 vCPUs (AMD EPYC)."]}}